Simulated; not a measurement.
{"formula": "Rb4NpPu3O12", "space_group": "I4/mmm", "property": "Bader charges", "method": {"name": "r²SCAN+U (U = 1 eV on Np and 1 eV on Pu), with Bader's analysis of the density", "program": "our DFT code", "known_error": "In our tests on over 100 crystals, our DFT code's and VASP's mean charges of an element differed by 0.01 e in the median, and by about 0.3 e at most, in perchlorates, where our DFT code's match a calculation with all the electrons."}, "notes": ["Sites are numbered by element in the order of the structure's list, and are given only where an element's atoms differ by 0.05 e or more.", "A Bader charge is not an oxidation state: in a salt it's usually smaller, and in an alloy it also counts how the atoms share the space.", "Our own script averages the atoms' charges, and gives any maximum of the density on a bond between two like atoms of a non-metal or metalloid to those atoms.", "The values leave out spin–orbit coupling.", "The remaining notes are on the crystal's structure and ground state.", "The ground state's moments on neptunium and plutonium are the spins alone, without the orbital moments that spin–orbit coupling brings. The real moments on neptunium and plutonium, and their order, may be quite different, or they may vanish.", "With spin–orbit coupling a gap in r²SCAN+U is usually too narrow, so it needn't be nearer the real one than the gap without.", "r²SCAN+U can choose the wrong magnetic order, or give one to a crystal that really has none.", "With a U, an order of the f orbitals can distort a crystal far more than it really does."], "caution": "The crystal's structure or ground state is in some doubt; see the notes after the results.", "values": {"mean_charges_e": {"Rb": 0.84, "Np": 2.83, "Pu": 2.57, "O": -1.16}, "charges_of_unlike_sites_e": {"Pu1": 2.5, "Pu2": 2.61}, "mean_basin_volumes_Å3": {"Rb": 22.0, "Np": 13.9, "Pu": 15.2, "O": 14.4}}, "structure": {"cell": {"a": 8.624, "c": 8.617}, "sites": [["Rb", "8f", 0.25, 0.25, 0.25], ["Np", "2a", 0, 0, 0], ["Pu", "2b", 0, 0, 0.5], ["Pu", "4c", 0, 0.5, 0], ["O", "4d", 0, 0.5, 0.25], ["O", "4e", 0, 0, 0.2406], ["O", "8i", 0.2408, 0, 0], ["O", "8j", 0.2412, 0.5, 0]], "relaxed_in": "r²SCAN+U (U = 1 eV on Np and 1 eV on Pu)", "starting_structure": "a calculated one from the Alexandria database"}, "ground_state": {"method": "r²SCAN+U", "program": "our DFT code", "energy_above_hull_meV_per_atom": 52, "magnetic_order": "antiferromagnetic"}, "notes_on_the_results": {"notes": ["The remaining notes are on the crystal's structure and ground state.", "The crystal's relaxation began in space group Im-3m with 20 atoms in the primitive cell, and didn't keep that symmetry.", "In rougher runs, whose k-points may differ, another magnetic order lies only 0.7 meV per Np or Pu atom above the one that is given, and has a gap in r²SCAN+U that is about 0.4 eV narrower.", "The ground state's band edges weren't searched for again with spin–orbit coupling, so its gap with that may be too wide."]}, "run_times": {"this_property": ["Our DFT code, r²SCAN+U single point with Bader charges (40 atoms, 54 k-points, spin-polarised): 2.5 min on 16 vCPUs (Intel Xeon)."]}}